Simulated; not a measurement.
{"formula": "HfN", "space_group": "Fm-3m", "property": "the elastic constants, and the bulk, shear and Young's moduli, in a hybrid", "method": {"name": "small strains in a hybrid, starting from the crystal as relaxed in PBE0", "program": "dft", "run_in": "PBE0", "as_run": ["The DFT code strained the relaxed crystal in PBE0. Its stresses are corrected for a coarse k-mesh by runs of r²SCAN. r²SCAN has next to no gap there, so that correction is rough. With unscreened exchange a metal's shear constants may be further off."], "in_general": "The crystal is strained slightly along each independent direction, in the hybrid that relaxed it and its own magnetic order. Each cell's atoms are relaxed on a coarse k-mesh, and r²SCAN's change of stress on a fine one corrects for that, except in a magnetic or correlated insulator, or where a strain nearly closes r²SCAN's gap. The moduli are Hill's means at 0 K. The DFT code relaxes the crystal and each strained cell's atoms, and gives the stresses. Our own scripts combine them and fit the constants."}, "caution": "Some of these results are doubtful; see the notes after them.", "structure": {"cell": {"a": 4.52}, "sites": [["Hf", "4a", 0, 0, 0], ["N", "4b", 0.5, 0.5, 0.5]], "relaxed_in": "PBE0", "starting_structure": "a measured one from the Crystallography Open Database"}, "values": {"bulk_modulus_in_GPa": 290, "shear_modulus_in_GPa": 169, "Young's_modulus_in_GPa": 425}, "notes_on_the_results": {"notes": ["The DFT code strained the relaxed crystal in PBE0. Its stresses are corrected for a coarse k-mesh by runs of r²SCAN. r²SCAN has next to no gap there, so that correction is rough. With unscreened exchange a metal's shear constants may be further off.", "Elastic constants in GPa (atoms relaxed under strains of about 2%): C₁₁ = 626, C₁₂ = 122, C₄₄ = 129.", "A polycrystal, by Hill's mean: bulk modulus 290 GPa, shear modulus 169 GPa, Young's modulus 425 GPa, Poisson's ratio 0.26.", "With 2,744 k-points on the coarse mesh in place of 1,728, the bulk and shear moduli are 290 and 163 GPa, and single strains' stiffnesses move by up to 7%.", "Held at the hybrid's lattice and not its own, and with its atoms relaxed, r²SCAN gives a bulk modulus of 288 GPa and a shear modulus of 166 GPa."], "on_the_method": {"caveats": ["With 2,744 k-points on the coarse mesh in place of 1,728, the bulk and shear moduli are 290 and 163 GPa, and single strains' stiffnesses move by up to 7%."]}}, "run_times": {"this_calculation": ["r²SCAN relaxation in a fixed cell for the elastic constants (2 atoms, 26×26×26 k-mesh, 1 step): 5 s on 4 vCPUs (AMD EPYC).", "r²SCAN relaxation in a fixed cell for the elastic constants, 2 runs (2 atoms, 26×26×26 k-mesh, 1 step): 10 to 16 s each on 16 vCPUs.", "PBE0 relaxation in a fixed cell for the elastic constants, 2 runs (2 atoms, 12×12×12 k-mesh, 1 step): 65 s each on 16 vCPUs (AMD EPYC).", "r²SCAN single point for the elastic constants, 6 runs (2 atoms): from 2 s (12×12×12 k-mesh) to 17 s (26×26×26 k-mesh) on 4 vCPUs (AMD EPYC), summing to 40 s.", "PBE0 single point for the elastic constants, 2 runs (2 atoms, 14×14×14 k-mesh): 1.8 to 3.4 min each on 16 vCPUs.", "Together these used 2.1 vCPU-hours."]}}